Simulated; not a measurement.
{"formula": "Ca4PdO6", "space_group": "R-3c", "property": "spin–orbit splittings at the band edges", "method": {"name": "r²SCAN with spin–orbit coupling", "program": "dft", "known_error": "In our tests on 11 semiconductors with no atom heavier than tellurium, r²SCAN's split-off energies were typically 5% under the measured ones (in Carrier and Wei, arXiv:cond-mat/0403409), while its gaps are usually too narrow, and its spin splittings have had only one test against measurement (Sakano et al., arXiv:1205.3005)."}, "notes": ["The bands, and so the gap, were made self-consistent with spin–orbit coupling, with no atom moved.", "The crystal has an inversion, which with time reversal keeps every level twofold, so no band's spins are split.", "The remaining notes are on the crystal's structure and ground state.", "In our tests on compounds of Rh, Ir, Pd, Pt or Au with oxygen or a halogen, the gap in r²SCAN was typically 30 to 50% narrower than HSE06's, which may itself be too wide."], "values": {"r²SCAN_gap_without_the_coupling_eV": 2.25, "r²SCAN_gap_with_the_coupling_eV": 2.24, "valence_top_at": "Γ", "conduction_bottom_at": "Γ", "valence_spin_splitting_meV": 0, "valence_spin_splitting_coefficient_α_eV_Å": 0, "conduction_spin_splitting_meV": 0, "conduction_spin_splitting_coefficient_α_eV_Å": 0}, "structure": {"cell": {"a": 9.279, "c": 11.184}, "sites": [["Ca", "6a", 0, 0, 0.25], ["Ca", "18e", 0.3663, 0, 0.25], ["Pd", "6b", 0, 0, 0], ["O", "36f", 0.033, 0.1917, 0.3956]], "relaxed_in": "r²SCAN", "starting_structure": "a calculated one from the Materials Project"}, "ground_state": {"method": "r²SCAN", "program": "dft", "energy_above_hull_meV_per_atom": 0, "magnetic_order": "none"}, "notes_on_the_results": {"notes": ["Without the coupling, neither edge is a threefold level that lies clear of the other bands, so no split-off energy is given."]}, "run_times": {"this_property": ["r²SCAN+SOC single point with band energies (22 atoms, 32 k-points, with a search for the band edges): 2.7 min on 16 vCPUs (AMD EPYC)."]}}